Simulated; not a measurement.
{"formula": "La6Ge2SiSe3", "space_group": "C2/m", "property": "optical response and colour of a metal", "method": {"name": "r²SCAN+rVV10", "program": "dft", "known_error": "In our tests on 21 metals, its reflectance near 633 nm missed the measured one by 4 percentage points in the median, but by 19 to 28 in copper, TiN and AuAl₂, and in an earlier test by 38 in VN."}, "notes": ["The spectrum is that of independent particles, without local fields or spin–orbit coupling. The free electrons' damping isn't calculated, but taken as 0.1 eV. The transitions between bands are smeared by 0.1 eV, and their lifetimes, which would smooth peaks and dips, are left out.", "A reflectance is a flat surface's at normal incidence, and the colour is that of its mirror reflection in daylight. They and ε are means over polarisations. The film is free-standing and has that mean ε, and the sunlight is AM1.5G. The sphere is far smaller than the wavelength, and a value for a range is a mean over photon energy. The dip is the lowest clear local minimum from 390 to 750 nm, and its place is only rough.", "r²SCAN+rVV10 misplaces the f levels of La, so the transitions from or to them are unreliable."], "caution": "Some of these results are doubtful; see the notes after them.", "structure": {"cell": {"a": 19.105, "b": 4.376, "c": 8.768, "beta": 103.39}, "sites": [["La", "4i", 0.164, 0, 0.0885], ["La", "4i", 0.1688, 0, 0.5777], ["La", "4i", 0.4978, 0, 0.7563], ["Ge", "4i", 0.3334, 0, 0.6668], ["Si", "2a", 0, 0, 0], ["Se", "2c", 0, 0, 0.5], ["Se", "4i", 0.3333, 0, 0.1667]], "relaxed_in": "r²SCAN+rVV10", "starting_structure": "a calculated one from the Alexandria database"}, "values": {"unscreened_plasma_energy_of_free_electrons_eV": null, "polarisation_of_plasmon_and_onset": "none, as they are those of the mean ε", "lowest_plasmon_eV": null, "interband_onset_eV": null, "reflectance_percent": {"450 nm": 34, "550 nm": 29, "633 nm": 31, "650 nm": 32}, "permittivity_at_633_nm": {"ε1": 5.0, "ε2": 7.7}, "dip_in_reflectance": {"wavelength_nm": 550, "reflectance_percent": 29}, "interband_ε2": {"0.5 eV": 20, "0.75 eV": 15, "1 eV": 13, "1.25 eV": 12, "1.5 eV": 11, "2 eV": 7.5, "3 eV": 8.1, "5 eV": 7.5}, "colour_CIELAB": {"L*": 62, "a*": 3, "b*": -5, "C*": 6}, "sunlight_absorbed_by_an_opaque_piece_percent": 64, "daylight_through_a_10_nm_film_percent": 49, "width_of_hyperbolic_range_eV": 0.0, "absorption_of_a_small_sphere_in_water_um2_per_um3": {"400 to 700 nm": 14, "700 to 1350 nm": 7.5}, "mean_interband_ε2_from_800_to_2500_nm": 14}, "ground_state": {"method": "r²SCAN+rVV10", "program": "dft", "energy_above_hull_meV_per_atom": 35, "magnetic_order": "none"}, "notes_on_the_results": {"notes": ["In this method it is a semimetal, whose few free carriers depend on how the Fermi level is smeared. Their plasma energy comes out about 1.2 eV (1.3 at 48° from a, 1.2 along b and 0.9 at 35° from c), which is too rough to count as a value, and the plasmon gets none either.", "Up to 8 eV, the mean ε₂ of the transitions between bands has a local peak of 8.7 at 2.7 eV. It is already over 1 at 0.3 eV, the lowest energy that is looked at, so no onset is given.", "At 633 nm, depending on the polarisation, the reflectance runs from 29 to 35%, a contrast of 6 points.", "The absorption of a small sphere of it in water has no strong, clear peak between 0.5 and 5 eV, but rises to 42 μm² per μm³ by 5 eV. The sphere's plasmon needs ε₁ near −3.5 and a small ε₂.", "From 6.46 eV to 6.99 eV, ε₁ is negative for one polarisation and positive for another. But to count as hyperbolic it has to be larger in size than ε₂ in both, and no such range is 0.05 eV wide. Within that stretch it comes nearest at 6.68 eV, where ε is −1.4 + 6.9i along b and 1.7 + 7.1i at 35° from c.", "The remaining notes are on the crystal's structure and ground state.", "The ground state's bands, in r²SCAN+rVV10, touch or overlap only slightly, and that functional can close a real gap."]}, "run_times": {"this_property": ["r²SCAN+rVV10 single point with independent-particle optics (12 atoms, 200 k-points, 100-point k-mesh for the optics, 243 bands, k·p interpolation between the k-points): 2.3 min on 16 vCPUs (Intel Xeon)."]}}